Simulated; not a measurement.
{"formula": "PtAuSn4", "space_group": "P4/mmm", "property": "orbital make-up of the electronic states", "method": {"name": "r²SCAN, with Löwdin's projections of the states", "program": "our DFT code", "known_error": "In our tests on 61 crystals, our DFT code and VASP agreed within 0.05 eV on a centre and 1 point on a share nine times in ten, but another choice of orbitals often changes a share by 10 to 60% of itself, and typically moves a centre by 0.1 eV, or by 0.3 for an early metal's d and 0.7 for a metal's p."}, "notes": ["Our DFT code projects the states on free atoms' orbitals, made orthogonal by Löwdin's method, and our own script averages over energy, so counts and shares are approximate.", "A shell's centre is the mean energy of the middle 80% of its filled states, over all its element's atoms, and its marks are the means around their 10% and 90% points. Its count includes its share of the bonds, so a formally empty shell has one too.", "Energies are from the Fermi level, and states are counted down to −12 eV, or −17 for Sn 5s and Sn 5p. A shell may have gaps between its marks, so its centre is a mean and needn't be a level. Weight in a distant band can pull a mark far out, and the centre too.", "Densities of states are of both spins, and are converged to about 5%, except beside narrow peaks and in dips. Those at the Fermi level are averaged over about 0.1 eV, so beside a steep edge they take in its tail.", "The rest of the states lies in shells that aren't named, such as most elements' outer s, or in no orbital, as between the atoms. Most metals' empty p shells aren't projected on, so their neighbours' counts and shares take in part of that weight.", "These states are calculated without spin–orbit coupling, which would split Au 5d, Pt 5d and Sn 5p.", "The remaining notes are on the crystal's structure and ground state.", "r²SCAN puts grey tin, the reference for Sn, about 0.1 eV per atom too far below white tin, the metal (against the real difference in Mehl et al., arXiv:2010.07168). So a metal's formation energy can be about 0.1 eV too high for each Sn atom, as our fit to measured intermetallics also finds, with a wide scatter. That changes its energy above the hull only where elemental Sn is a competing phase."], "structure": {"cell": {"a": 4.651, "c": 6.663}, "sites": [["Pt", "1a", 0, 0, 0], ["Au", "1d", 0.5, 0.5, 0.5], ["Sn", "4i", 0, 0.5, 0.2416]], "relaxed_in": "r²SCAN", "starting_structure": "a calculated one from the Alexandria database"}, "values": {"filled_shells": {"Pt 5d": {"electrons_per_atom": 9.0, "centre_eV": -3.99, "lower_mark_eV": -5.8, "upper_mark_eV": -2.2}, "Au 5d": {"electrons_per_atom": 9.6, "centre_eV": -5.53, "lower_mark_eV": -6.8, "upper_mark_eV": -4.1}, "Sn 5s": {"electrons_per_atom": 1.6, "centre_eV": -7.34, "lower_mark_eV": -10.4, "upper_mark_eV": -1.7}, "Sn 5p": {"electrons_per_atom": 2.5, "centre_eV": -3.94, "lower_mark_eV": -8.3, "upper_mark_eV": -0.8}}, "states_at_the_fermi_level_per_eV_per_atom": 0.39, "mean_states_per_eV_per_atom_in_ranges_from_the_fermi_level": {"−1.5 to 0 eV": 0.37, "−0.3 to 0 eV": 0.37, "0 to 0.3 eV": 0.49, "0 to 1.5 eV": 0.39}, "shares_at_the_fermi_level_percent": {"Sn 5p": 56, "Sn 5s": 23, "Pt 5d": 10, "Au 5d": 5, "the rest": 7}, "states_at_the_fermi_level_per_eV_per_atom_of_its_element": {"Pt 5d": 0.24, "Au 5d": 0.11, "Sn 5s": 0.13, "Sn 5p": 0.33}}, "ground_state": {"method": "r²SCAN", "program": "our DFT code", "energy_above_hull_meV_per_atom": 42, "magnetic_order": "none"}, "notes_on_the_results": {"notes": ["Within 1.5 eV of the Fermi level the density of states, per eV and atom and averaged over about 0.1 eV, is highest (0.55) at +0.30 eV. Within 1.5 eV of the Fermi level it is lowest (0.24) at +1.20 eV."]}, "run_times": {"this_property": ["Our DFT code, r²SCAN single point with density of states (6 atoms, 384 k-points, 1,960-point k-mesh for the density of states): 35 s on 4 vCPUs (AMD EPYC)."]}}